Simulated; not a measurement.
{"formula": "Ti2Ni2GaSb", "space_group": "I-42d", "property": "point defect", "of": {"defect": "interstitial H"}, "method": {"name": "r²SCAN supercell at one k-point, searched from several starting structures in PBEsol, corrected for its size, and set against HSE06's band edges", "program": "VASP 6.6.1, with our DFT code for the band edges and the permittivity, and pydefect 0.10.1 for the correction", "known_error": "Hydrogen's levels were 0.07 eV from measured ones on average in eight semiconductors; formation energies were 0.5 eV off for Schottky and Frenkel pairs, nearly all in halides, and a like calculation of neutral oxygen vacancies was 0.8 eV off."}, "notes": ["Charges from +1 to −1 were calculated, in a supercell of 60 atoms whose images lie 10.8 Å apart. There, at one mean-value k-point, away from Γ, VASP relaxed twelve defect structures with PBEsol, and then, with r²SCAN, the best at each charge that the defect held. A relaxation stops, often at its first step in the second functional, once it is predicted to gain under 4 meV more in the first or 8 meV in the second, and that gain is counted. One that runs out of steps may have up to 50 meV left. The size correction (after Kumagai and Oba) uses a static permittivity of 28 to 29 by axis.", "This method can miss carriers that trap themselves on low-spin Co in its oxides, so it may miss one on Ni here, and a shallow level may in truth be deep.", "H₂ is taken as no richer than at 1000 K and 1 bar, and all else is at 0 K.", "Only its likeliest places were calculated, so a lower one may have been missed. Only the nearest neighbours are listed, so longer bonds may be left out.", "The remaining notes are on the crystal's structure and ground state.", "In an intermetallic compound, boride, carbide or silicide of a transition metal, the gap in r²SCAN can be too wide as well as too narrow."], "structure": {"cell": {"a": 5.783, "c": 11.537}, "sites": [["Ti", "8c", 0, 0, 0.2422], ["Ni", "8d", 0.2453, 0.25, 0.125], ["Ga", "4a", 0, 0, 0], ["Sb", "4b", 0, 0, 0.5]], "relaxed_in": "r²SCAN", "starting_structure": "a calculated one from the Open Quantum Materials Database"}, "values": {"host_band_gap_eV": 0.71, "stable_charges": [1, 0], "transition_levels": [{"charges": "+1/0", "above_valence_band_eV": 0.7, "below_conduction_band_eV": 0.02, "kind": "shallow donor"}], "formation_energy_with_fermi_level_at_valence_band_top_eV": {"+1": 0.34, "0": 1.04}, "formation_energy_with_fermi_level_in_mid_gap_eV": 0.7, "growth_for_these_energies": {"favours_the_defect": "most", "chemical_potentials_from_elements_at_0_K_eV": {"H": -0.71}, "in_equilibrium_with": ["H₂ gas at 1000 K and 1 bar"]}}, "ground_state": {"method": "r²SCAN", "program": "our DFT code", "energy_above_hull_meV_per_atom": 0, "magnetic_order": "none"}, "notes_on_the_results": {"notes": ["Aligned by the mean electrostatic potential, HSE06's valence-band top lies 0.16 eV below r²SCAN's, and its conduction-band bottom 0.06 eV below r²SCAN's, whose gap is 0.61 eV with the supercell's settings. These values leave out spin–orbit coupling, which hardly changes the ground state's gap. Unless it is said below, a deep level stays put while those edges move, so its depth changes by that edge's shift.", "The level (+1/0) is shallow: no deeper state of its electron was found by a search that began in PBEsol, and a hydrogen-like model with a calculated band mass of 0.87 free-electron masses binds it by roughly 0.015 eV.", "At a charge of +1, it has 1 Ni at 1.50 Å."]}, "run_times": {"this_property": ["Our DFT code, r²SCAN single point (12 atoms, 75 k-points): 10 s on 4 vCPUs (AMD EPYC).", "Our DFT code, HSE06 single point with band energies (12 atoms, 75 k-points, bands at 2 k-points): 1.9 min on 16 vCPUs (AMD EPYC).", "Our DFT code, r²SCAN single point with band energies (12 atoms, 5×5×5 k-mesh, bands at 4 k-points): 13 s on 4 vCPUs (AMD EPYC).", "Our DFT code, r²SCAN DFPT Γ-point phonons, permittivity and Born charges with their ground state (12 atoms, 200 k-points, further k-points of its own for the field's response): 89 s on 16 vCPUs (AMD EPYC).", "pydefect, finite-size charge corrections, 12 runs: 2 to 3 s each on 4 vCPUs (AMD EPYC), summing to 25 s.", "Its runs, timed or not, include those on the perfect crystal, and any on an element, but not those behind its hull of competing phases."]}}